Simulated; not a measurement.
{"formula": "C8H8N2O2", "space_group": "P-1", "property": "orbital make-up of the electronic states", "method": {"name": "r²SCAN+rVV10, with Löwdin's projections of the states", "program": "our DFT code", "known_error": "In our tests on 61 crystals, our DFT code and VASP agreed within 0.05 eV on a centre and 1 point on a share nine times in ten, but another choice of orbitals often changes a share by 10 to 60% of itself, and typically moves a centre by 0.1 eV, or by 0.3 for an early metal's d and 0.7 for a metal's p."}, "notes": ["Our DFT code projects the states on free atoms' orbitals, made orthogonal by Löwdin's method, and our own script averages over energy, so counts and shares are approximate.", "A shell's centre is the mean energy of the middle 80% of its filled states, over all its element's atoms, and its marks are the means around their 10% and 90% points. Its count includes its share of the bonds, so a formally empty shell has one too.", "What a shell has below the lowest energy that is counted, as in the 2s bands of N, O and F, is left out, so its count can be short.", "Energies are from the valence-band top, and states are counted down to −12 eV. A shell may have gaps between its marks, so its centre is a mean and needn't be a level. Weight in a distant band can pull a mark far out, and the centre too.", "The shares of the highest filled and the lowest empty state are means over any states that are degenerate with them. Those within 0.3 eV can differ, since a flatter band nearby can outweigh that state.", "The rest of the states lies in shells that aren't named, such as most elements' outer s, or in no orbital, as between the atoms.", "The remaining notes are on the crystal's structure and ground state.", "In a crystal of molecules, the gap in r²SCAN+rVV10 was typically 35 to 45% narrower than by G₀W₀ in our tests."], "structure": {"cell": {"a": 5.677, "b": 8.127, "c": 8.826, "alpha": 117.16, "beta": 105.72, "gamma": 88.99}, "sites": [["C", "2i", 0.0307, 0.2037, 0.4658], ["C", "2i", 0.0796, 0.5467, 0.2922], ["C", "2i", 0.1322, 0.6682, 0.4722], ["C", "2i", 0.1361, 0.4463, 0.8254], ["C", "2i", 0.2467, 0.1942, 0.5811], ["C", "2i", 0.2961, 0.3179, 0.7622], ["C", "2i", 0.313, 0.8543, 0.7878], ["C", "2i", 0.3491, 0.6866, 0.6235], ["H", "2i", 0.1764, 0.5414, 0.9665], ["H", "2i", 0.2031, 0.4464, 0.2417], ["H", "2i", 0.3097, 0.8229, 0.8949], ["H", "2i", 0.3511, 0.5605, 0.6387], ["H", "2i", 0.3714, 0.0949, 0.5333], ["H", "2i", 0.4508, 0.9734, 0.8401], ["H", "2i", 0.4623, 0.3108, 0.8536], ["H", "2i", 0.4764, 0.2895, 0.3976], ["O", "2i", 0.1206, 0.1401, 0.984], ["O", "2i", 0.2213, 0.9126, 0.2294], ["N", "2i", 0.0152, 0.9493, 0.1705], ["N", "2i", 0.0692, 0.9015, 0.72]], "relaxed_in": "r²SCAN+rVV10", "starting_structure": "a measured one from the Crystallography Open Database"}, "values": {"filled_shells": {"C 2p": {"electrons_per_atom": 2.8, "centre_eV": -4.77, "lower_mark_eV": -9.0, "upper_mark_eV": -1.1}, "H 1s": {"electrons_per_atom": 0.7, "centre_eV": -5.49, "lower_mark_eV": -9.7, "upper_mark_eV": -2.7}, "O 2p": {"electrons_per_atom": 4.4, "centre_eV": -3.5, "lower_mark_eV": -8.6, "upper_mark_eV": -1.3}, "N 2p": {"electrons_per_atom": 2.3, "centre_eV": -6.51, "lower_mark_eV": -9.4, "upper_mark_eV": -1.3}}, "shares_within_0.3_eV_of_the_valence_band_top_percent": {"C 2p": 61, "N 2p": 19, "O 2p": 13, "H 1s": 6, "the rest": 1}, "shares_within_0.3_eV_of_the_conduction_band_bottom_percent": {"O 2p": 36, "N 2p": 36, "C 2p": 23, "H 1s": 2, "the rest": 3}, "shares_of_the_highest_filled_state_percent": {"C 2p": 63, "N 2p": 16, "O 2p": 14, "H 1s": 6, "the rest": 1}, "shares_of_the_lowest_empty_state_percent": {"O 2p": 35, "N 2p": 32, "C 2p": 28, "H 1s": 2, "the rest": 4}}, "ground_state": {"method": "r²SCAN+rVV10", "program": "our DFT code", "energy_above_hull_meV_per_atom": 374, "magnetic_order": "none"}, "run_times": {"this_property": ["Our DFT code, r²SCAN+rVV10 single point with density of states (40 atoms, 80 k-points, 640-point k-mesh for the density of states): 2.0 min on 16 vCPUs (Intel Xeon)."]}}